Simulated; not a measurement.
{"material": "amorphous Zr₀.₉Sc₀.₁O₁.₉₅ on GaN", "family": "amorphous insulators on GaN and silicon carbide", "design": {"channel": "GaN", "host": "Zr", "guest": "Sc", "share": 0.1, "nitrogen": 0}, "what": "one periodic stack of partly crystallised Zr₀.₉Sc₀.₁O₁.₉₅ and GaN(0001), with two interfaces", "formula": "Ga120Sc4Zr32H18N120O79", "method": "Quenched from the melt with the learned potential PET-MAD, and partly relaxed in r²SCAN with the channel's inner planes held. The barriers use this stack's line-up, HSE06 edges for the channel, and dielectric-dependent PBE0 edges for the vibrating glass. The channel is two mirrored halves, whose backs are capped with hydrogen and face each other across a gap.", "check_against_measurements": {"summary": "Barriers for holes were compared with 18 photoemission values from three groups, mostly of simple oxides on GaN. A change of insulator within one group's values was 0.63 eV off, against 1.03 eV for predicting no change, but among the metal oxides alone it was hardly better than predicting no change. Barriers for electrons failed the same check (1.6 eV off, no better than no change), and oxynitrides, the interface's own dipole and the other properties are unchecked.", "properties": {"barrier for holes": {"bar": "missed, with an error in a change of 0.63 eV, where 0.5 was allowed and predicting no change gives 1.03", "least_change_taken_as_resolved": "0.65 eV"}}, "failed": {"barrier for electrons": "an error in a change of 1.63 eV, against a bar of 0.50 and 1.60 for predicting no change"}}, "known_limit": "Against 12 measured cases on GaN and SiC, ten of this method's conduction edges were within about 0.8 eV, as often high as low. MgO's was about 3 eV too low, and that of an oxide of Al and Ti 1.5 eV too high. So a change in the barrier for electrons between insulators was no better than predicting none.", "caveats": ["By our own rule, a cell is partly crystallised if its cations' strongest Bragg peak is over half a perfect crystal's. Glassy ones have 0.15 to 0.4 of it, and some lie between.", "The hybrid's gaps of these glasses can miss those of real films by about 2 eV either way. Silica's is 9.9 eV against a measured 8.9 (Afanas'ev and Stesmans, 2000), and MgO's barriers on GaN are 2.3 eV for holes and 0.1 for electrons, against a measured 1.2 and 2.8 (Supardan and colleagues, 2019)."], "against_photoemission": "This very pair wasn't compared. In the check's ZrO₂ on GaN, the insulator's conduction edge over the channel's valence edge is 0.32 eV below one group's measured value, and the barrier for holes is 0.75 eV above one group's measured value. This design may miss by another amount.", "quench_ps": 13.8, "partly_crystallised": true, "strongest_bragg_peak_of_the_cations": 0.615, "barriers_ev": {"electrons": 0.931, "holes": 1.535}, "r2scan_gap_at_one_k_point_ev": 2.381, "largest_force_left_ev_angstrom": 0.116, "structure_from_learned_potential": {"lattice_angstrom": [[9.567, 5.524, 0.0], [-9.567, 5.524, 0.0], [0.0, 0.0, 44.414]], "sites_fractional": [["Ga", 0.0007, 0.503, 0.6295], ["Ga", 0.1655, 0.8341, 0.6305], ["Ga", 0.9994, 0.0006, 0.634], ["Ga", 0.1662, 0.3355, 0.6329], ["Ga", 0.3328, 0.6695, 0.6312], ["Ga", 0.3352, 0.1713, 0.6317], ["Ga", 0.5007, 0.5032, 0.6338], ["Ga", 0.6638, 0.8344, 0.6337], ["Ga", 0.5024, 0.0053, 0.6286], ["Ga", 0.6686, 0.3352, 0.6311], ["Ga", 0.8303, 0.6689, 0.6321], ["Ga", 0.8336, 0.1661, 0.632], ["N", 0.1674, 0.6691, 0.6162], ["N", 0.3334, 0.0042, 0.6166], ["N", 0.1662, 0.1689, 0.6181], ["N", 0.3336, 0.5015, 0.6184], ["N", 0.4996, 0.8349, 0.617], ["N", 0.5022, 0.3378, 0.6179], ["N", 0.664, 0.6681, 0.6179], ["N", 0.8319, 0.9972, 0.618], ["N", 0.6714, 0.1717, 0.6162], ["N", 0.8331, 0.5036, 0.6171], ["N", 0.9967, 0.8341, 0.6176], ["N", 0.0009, 0.3352, 0.6173], ["Ga", 0.1672, 0.6672, 0.5728], ["Ga", 0.3331, 0.0008, 0.573], ["Ga", 0.1661, 0.1667, 0.5739], ["Ga", 0.3335, 0.4998, 0.574], ["Ga", 0.5005, 0.833, 0.5732], ["Ga", 0.5003, 0.3343, 0.5737], ["Ga", 0.6661, 0.6668, 0.574], ["Ga", 0.833, 0.9987, 0.5741], ["Ga", 0.6682, 0.1678, 0.5728], ["Ga", 0.8331, 0.5008, 0.5732], ["Ga", 0.999, 0.8337, 0.5737], ["Ga", 0.0003, 0.3331, 0.5734], ["N", 0.0, 0.5, 0.5588], ["N", 0.1667, 0.8333, 0.5588], ["N", 0.0, 0.0, 0.5588], ["N", 0.1667, 0.3333, 0.5588], ["N", 0.3333, 0.6667, 0.5588], ["N", 0.3333, 0.1667, 0.5588], ["N", 0.5, 0.5, 0.5588], ["N", 0.6667, 0.8333, 0.5588], ["N", 0.5, 0.0, 0.5588], ["N", 0.6667, 0.3333, 0.5588], ["N", 0.8333, 0.6667, 0.5588], ["N", 0.8333, 0.1667, 0.5588], ["Ga", 0.0, 0.5, 0.5148], ["Ga", 0.1667, 0.8333, 0.5148], ["Ga", 0.0, 0.0, 0.5148], ["Ga", 0.1667, 0.3333, 0.5148], ["Ga", 0.3333, 0.6667, 0.5148], ["Ga", 0.3333, 0.1667, 0.5148], ["Ga", 0.5, 0.5, 0.5148], ["Ga", 0.6667, 0.8333, 0.5148], ["Ga", 0.5, 0.0, 0.5148], ["Ga", 0.6667, 0.3333, 0.5148], ["Ga", 0.8333, 0.6667, 0.5148], ["Ga", 0.8333, 0.1667, 0.5148], ["N", 0.1667, 0.6667, 0.5004], ["N", 0.3333, 1.0, 0.5004], ["N", 0.1667, 0.1667, 0.5004], ["N", 0.3333, 0.5, 0.5004], ["N", 0.5, 0.8333, 0.5004], ["N", 0.5, 0.3333, 0.5004], ["N", 0.6667, 0.6667, 0.5004], ["N", 0.8333, 1.0, 0.5004], ["N", 0.6667, 0.1667, 0.5004], ["N", 0.8333, 0.5, 0.5004], ["N", 0.0, 0.8333, 0.5004], ["N", 1.0, 0.3333, 0.5004], ["Ga", 0.1667, 0.6667, 0.4563], ["Ga", 0.3333, 1.0, 0.4563], ["Ga", 0.1667, 0.1667, 0.4563], ["Ga", 0.3333, 0.5, 0.4563], ["Ga", 0.5, 0.8333, 0.4563], ["Ga", 0.5, 0.3333, 0.4563], ["Ga", 0.6667, 0.6667, 0.4563], ["Ga", 0.8333, 1.0, 0.4563], ["Ga", 0.6667, 0.1667, 0.4563], ["Ga", 0.8333, 0.5, 0.4563], ["Ga", 0.0, 0.8333, 0.4563], ["Ga", 1.0, 0.3333, 0.4563], ["N", 0.0, 0.5, 0.4419], ["N", 0.1667, 0.8333, 0.4419], ["N", 0.0, 0.0, 0.4419], ["N", 0.1667, 0.3333, 0.4419], ["N", 0.3333, 0.6667, 0.4419], ["N", 0.3333, 0.1667, 0.4419], ["N", 0.5, 0.5, 0.4419], ["N", 0.6667, 0.8333, 0.4419], ["N", 0.5, 0.0, 0.4419], ["N", 0.6667, 0.3333, 0.4419], ["N", 0.8333, 0.6667, 0.4419], ["N", 0.8333, 0.1667, 0.4419], ["Ga", 0.0, 0.5, 0.3978], ["Ga", 0.1667, 0.8333, 0.3978], ["Ga", 0.0, 0.0, 0.3978], ["Ga", 0.1667, 0.3333, 0.3978], ["Ga", 0.3333, 0.6667, 0.3978], ["Ga", 0.3333, 0.1667, 0.3978], ["Ga", 0.5, 0.5, 0.3978], ["Ga", 0.6667, 0.8333, 0.3978], ["Ga", 0.5, 0.0, 0.3978], ["Ga", 0.6667, 0.3333, 0.3978], ["Ga", 0.8333, 0.6667, 0.3978], ["Ga", 0.8333, 0.1667, 0.3978], ["N", 0.1667, 0.6667, 0.3834], ["N", 0.3333, 1.0, 0.3834], ["N", 0.1667, 0.1667, 0.3834], ["N", 0.3333, 0.5, 0.3834], ["N", 0.5, 0.8333, 0.3834], ["N", 0.5, 0.3333, 0.3834], ["N", 0.6667, 0.6667, 0.3834], ["N", 0.8333, 1.0, 0.3834], ["N", 0.6667, 0.1667, 0.3834], ["N", 0.8333, 0.5, 0.3834], ["N", 0.0, 0.8333, 0.3834], ["N", 1.0, 0.3333, 0.3834], ["H", 0.3333, 1.0, 0.3604], ["H", 0.1667, 0.1667, 0.3604], ["H", 0.3333, 0.5, 0.3604], ["H", 0.5, 0.8333, 0.3604], ["H", 0.6667, 0.6667, 0.3604], ["H", 0.6667, 0.1667, 0.3604], ["H", 0.8333, 0.5, 0.3604], ["H", 0.0, 0.8333, 0.3604], ["H", 1.0, 0.3333, 0.3604], ["Ga", 0.0022, 0.5009, 0.9992], ["Ga", 0.1719, 0.8324, 0.0031], ["Ga", 0.9994, 0.9944, 0.9998], ["Ga", 0.1655, 0.3302, 0.9978], ["Ga", 0.3345, 0.6651, 0.0015], ["Ga", 0.3347, 0.164, 0.9994], ["Ga", 0.4994, 0.4949, 0.9985], ["Ga", 0.6649, 0.8302, 0.0012], ["Ga", 0.5044, 0.0021, 0.0004], ["Ga", 0.6711, 0.3335, 0.0], ["Ga", 0.8351, 0.6662, 0.0006], ["Ga", 0.8351, 0.1642, 0.0011], ["N", 0.1674, 0.6631, 0.0154], ["N", 0.3396, 0.0027, 0.0153], ["N", 0.1654, 0.1644, 0.0134], ["N", 0.3321, 0.4951, 0.0137], ["N", 0.5004, 0.8332, 0.015], ["N", 0.5021, 0.3303, 0.0139], ["N", 0.6652, 0.6625, 0.014], ["N", 0.834, 0.9963, 0.0143], ["N", 0.6705, 0.1668, 0.0151], ["N", 0.8367, 0.5009, 0.0144], ["N", 0.0015, 0.8319, 0.015], ["N", 0.0018, 0.3334, 0.0135], ["Ga", 0.1664, 0.6656, 0.0589], ["Ga", 0.335, 0.0014, 0.0588], ["Ga", 0.1666, 0.1669, 0.0578], ["Ga", 0.3331, 0.4988, 0.0579], ["Ga", 0.5, 0.8338, 0.0587], ["Ga", 0.5003, 0.3329, 0.0579], ["Ga", 0.666, 0.6654, 0.0582], ["Ga", 0.8337, 0.9995, 0.0585], ["Ga", 0.6671, 0.1669, 0.0586], ["Ga", 0.834, 0.5001, 0.0583], ["Ga", 0.9998, 0.8333, 0.0588], ["Ga", 0.0009, 0.3339, 0.0579], ["N", 0.0, 0.5, 0.0729], ["N", 0.1667, 0.8333, 0.0729], ["N", 0.0, 0.0, 0.0729], ["N", 0.1667, 0.3333, 0.0729], ["N", 0.3333, 0.6667, 0.0729], ["N", 0.3333, 0.1667, 0.0729], ["N", 0.5, 0.5, 0.0729], ["N", 0.6667, 0.8333, 0.0729], ["N", 0.5, 0.0, 0.0729], ["N", 0.6667, 0.3333, 0.0729], ["N", 0.8333, 0.6667, 0.0729], ["N", 0.8333, 0.1667, 0.0729], ["Ga", 0.0, 0.5, 0.117], ["Ga", 0.1667, 0.8333, 0.117], ["Ga", 0.0, 0.0, 0.117], ["Ga", 0.1667, 0.3333, 0.117], ["Ga", 0.3333, 0.6667, 0.117], ["Ga", 0.3333, 0.1667, 0.117], ["Ga", 0.5, 0.5, 0.117], ["Ga", 0.6667, 0.8333, 0.117], ["Ga", 0.5, 0.0, 0.117], ["Ga", 0.6667, 0.3333, 0.117], ["Ga", 0.8333, 0.6667, 0.117], ["Ga", 0.8333, 0.1667, 0.117], ["N", 0.1667, 0.6667, 0.1314], ["N", 0.3333, 1.0, 0.1314], ["N", 0.1667, 0.1667, 0.1314], ["N", 0.3333, 0.5, 0.1314], ["N", 0.5, 0.8333, 0.1314], ["N", 0.5, 0.3333, 0.1314], ["N", 0.6667, 0.6667, 0.1314], ["N", 0.8333, 1.0, 0.1314], ["N", 0.6667, 0.1667, 0.1314], ["N", 0.8333, 0.5, 0.1314], ["N", 0.0, 0.8333, 0.1314], ["N", 1.0, 0.3333, 0.1314], ["Ga", 0.1667, 0.6667, 0.1754], ["Ga", 0.3333, 1.0, 0.1754], ["Ga", 0.1667, 0.1667, 0.1754], ["Ga", 0.3333, 0.5, 0.1754], ["Ga", 0.5, 0.8333, 0.1754], ["Ga", 0.5, 0.3333, 0.1754], ["Ga", 0.6667, 0.6667, 0.1754], ["Ga", 0.8333, 1.0, 0.1754], ["Ga", 0.6667, 0.1667, 0.1754], ["Ga", 0.8333, 0.5, 0.1754], ["Ga", 0.0, 0.8333, 0.1754], ["Ga", 1.0, 0.3333, 0.1754], ["N", 0.0, 0.5, 0.1898], ["N", 0.1667, 0.8333, 0.1898], ["N", 0.0, 0.0, 0.1898], ["N", 0.1667, 0.3333, 0.1898], ["N", 0.3333, 0.6667, 0.1898], ["N", 0.3333, 0.1667, 0.1898], ["N", 0.5, 0.5, 0.1898], ["N", 0.6667, 0.8333, 0.1898], ["N", 0.5, 0.0, 0.1898], ["N", 0.6667, 0.3333, 0.1898], ["N", 0.8333, 0.6667, 0.1898], ["N", 0.8333, 0.1667, 0.1898], ["Ga", 0.0, 0.5, 0.2339], ["Ga", 0.1667, 0.8333, 0.2339], ["Ga", 0.0, 0.0, 0.2339], ["Ga", 0.1667, 0.3333, 0.2339], ["Ga", 0.3333, 0.6667, 0.2339], ["Ga", 0.3333, 0.1667, 0.2339], ["Ga", 0.5, 0.5, 0.2339], ["Ga", 0.6667, 0.8333, 0.2339], ["Ga", 0.5, 0.0, 0.2339], ["Ga", 0.6667, 0.3333, 0.2339], ["Ga", 0.8333, 0.6667, 0.2339], ["Ga", 0.8333, 0.1667, 0.2339], ["N", 0.1667, 0.6667, 0.2483], ["N", 0.3333, 1.0, 0.2483], ["N", 0.1667, 0.1667, 0.2483], ["N", 0.3333, 0.5, 0.2483], ["N", 0.5, 0.8333, 0.2483], ["N", 0.5, 0.3333, 0.2483], ["N", 0.6667, 0.6667, 0.2483], ["N", 0.8333, 1.0, 0.2483], ["N", 0.6667, 0.1667, 0.2483], ["N", 0.8333, 0.5, 0.2483], ["N", 0.0, 0.8333, 0.2483], ["N", 1.0, 0.3333, 0.2483], ["H", 0.3333, 1.0, 0.2713], ["H", 0.1667, 0.1667, 0.2713], ["H", 0.3333, 0.5, 0.2713], ["H", 0.5, 0.8333, 0.2713], ["H", 0.6667, 0.6667, 0.2713], ["H", 0.6667, 0.1667, 0.2713], ["H", 0.8333, 0.5, 0.2713], ["H", 0.0, 0.8333, 0.2713], ["H", 1.0, 0.3333, 0.2713], ["O", 0.8576, 0.1573, 0.672], ["O", 0.7358, 0.3334, 0.7316], ["O", 0.6766, 0.578, 0.7933], ["O", 0.0034, 0.519, 0.6713], ["O", 0.3037, 0.465, 0.9068], ["O", 0.8857, 0.2107, 0.901], ["Zr", 0.8396, 0.5037, 0.6981], ["Zr", 0.4931, 0.8325, 0.9327], ["O", 0.1783, 0.8912, 0.8531], ["Zr", 0.9973, 0.1737, 0.7005], ["O", 0.0109, 0.572, 0.7306], ["O", 0.1582, 0.1398, 0.9109], ["Zr", 0.7419, 0.0113, 0.8711], ["O", 0.376, 0.9926, 0.7143], ["O", 0.341, 0.6731, 0.9599], ["O", 0.6291, 0.0398, 0.7237], ["O", 0.5968, 0.8425, 0.8448], ["Zr", 0.8954, 0.5634, 0.9283], ["O", 0.2838, 0.6683, 0.7852], ["Zr", 0.8628, 0.5968, 0.8102], ["O", 0.907, 0.0602, 0.8456], ["O", 0.3089, 0.9708, 0.9031], ["O", 0.5147, 0.5226, 0.7364], ["Sc", 0.6503, 0.4429, 0.8766], ["O", 0.4582, 0.2893, 0.8965], ["Zr", 0.9708, 0.9401, 0.7554], ["O", 0.6496, 0.8174, 0.9592], ["O", 0.8355, 0.6702, 0.9587], ["O", 0.1656, 0.8483, 0.671], ["O", 0.0226, 0.349, 0.8372], ["Zr", 0.6883, 0.9532, 0.7567], ["O", 0.4766, 0.4621, 0.9579], ["O", 0.7637, 0.5807, 0.7289], ["O", 0.1748, 0.163, 0.721], ["O", 0.6074, 0.0139, 0.9045], ["O", 0.2825, 0.159, 0.8357], ["O", 0.4619, 0.0196, 0.8391], ["O", 0.7801, 0.8224, 0.7372], ["O", 0.8449, 0.1569, 0.9588], ["Zr", 0.709, 0.1876, 0.9337], ["Zr", 0.9066, 0.3663, 0.8694], ["Zr", 0.9229, 0.3778, 0.7617], ["O", 0.0002, 0.7948, 0.7864], ["O", 0.0491, 0.535, 0.8967], ["O", 0.3653, 0.4719, 0.7909], ["Zr", 0.2047, 0.4911, 0.8159], ["O", 0.844, 0.9516, 0.9052], ["Sc", 0.1928, 0.533, 0.9313], ["O", 0.0981, 0.8781, 0.7351], ["O", 0.2975, 0.4278, 0.8455], ["O", 0.549, 0.7689, 0.7872], ["O", 0.1705, 0.346, 0.6756], ["O", 0.9938, 0.344, 0.721], ["Zr", 0.5682, 0.1718, 0.7044], ["Zr", 0.381, 0.1073, 0.8672], ["O", 0.0368, 0.762, 0.9123], ["O", 0.6855, 0.3349, 0.6733], ["Zr", 0.1528, 0.9588, 0.8146], ["Zr", 0.9546, 0.154, 0.8059], ["O", 0.1505, 0.3218, 0.9542], ["Zr", 0.3985, 0.6123, 0.7558], ["O", 0.5407, 0.0134, 0.9589], ["O", 0.5752, 0.7346, 0.9051], ["O", 0.8023, 0.6469, 0.6741], ["O", 0.2693, 0.8935, 0.7929], ["O", 0.085, 0.0785, 0.7908], ["O", 0.5636, 0.5515, 0.8495], ["Sc", 0.4092, 0.6067, 0.8744], ["O", 0.528, 0.0211, 0.6695], ["Zr", 0.1445, 0.7392, 0.7611], ["O", 0.2718, 0.4685, 0.7252], ["Zr", 0.6182, 0.4182, 0.7564], ["O", 0.5569, 0.0066, 0.7864], ["O", 0.4805, 0.2807, 0.7248], ["O", 0.7453, 0.6023, 0.9052], ["O", 0.7638, 0.3663, 0.9032], ["O", 0.8149, 0.9346, 0.7918], ["O", 0.7407, 0.1823, 0.8477], ["Zr", 0.6619, 0.6784, 0.7044], ["O", 0.1963, 0.8545, 0.9631], ["O", 0.2948, 0.6738, 0.8444], ["O", 0.0164, 0.5174, 0.957], ["O", 0.4917, 0.2748, 0.7891], ["O", 0.7601, 0.3938, 0.7884], ["Zr", 0.1687, 0.9645, 0.9339], ["O", 0.0255, 0.0176, 0.6755], ["Zr", 0.346, 0.3253, 0.9292], ["Zr", 0.4299, 0.3734, 0.8223], ["O", 0.9061, 0.0807, 0.7421], ["O", 0.2789, 0.7141, 0.7293], ["O", 0.634, 0.8084, 0.6749], ["O", 0.3258, 0.718, 0.9042], ["O", 0.8046, 0.1848, 0.7849], ["Zr", 0.1522, 0.5331, 0.702], ["O", 0.3206, 0.6792, 0.6731], ["O", 0.9882, 0.9788, 0.9567], ["O", 0.308, 0.1529, 0.9579], ["O", 0.3467, 0.1849, 0.6738], ["O", 0.5381, 0.7741, 0.7288], ["Zr", 0.4263, 0.8424, 0.8132], ["O", 0.5556, 0.2896, 0.8443], ["O", 0.7052, 0.3342, 0.9594], ["O", 0.4971, 0.5014, 0.6763], ["O", 0.8405, 0.4936, 0.8496], ["Sc", 0.1832, 0.7588, 0.8844], ["Zr", 0.3528, 0.3499, 0.7054], ["Zr", 0.7521, 0.7657, 0.9275], ["O", 0.8569, 0.7538, 0.8342], ["Zr", 0.2017, 0.0019, 0.6976], ["O", 0.0203, 0.5692, 0.7893], ["Zr", 0.6889, 0.7478, 0.8188], ["Zr", 0.4509, 0.8558, 0.6993], ["O", 0.0759, 0.3515, 0.7822], ["Zr", 0.625, 0.1911, 0.8104], ["Zr", 0.9905, 0.1348, 0.9291]]}, "structure_after_r2scan": {"lattice_angstrom": [[9.567, 5.524, 0.0], [-9.567, 5.524, 0.0], [0.0, 0.0, 44.414]], "sites_fractional": [["Ga", 0.0006, 0.5016, 0.6294], ["Ga", 0.1665, 0.8336, 0.6304], ["Ga", 0.9995, 0.9995, 0.6334], ["Ga", 0.1663, 0.3346, 0.6328], ["Ga", 0.3332, 0.6684, 0.6315], ["Ga", 0.3353, 0.1699, 0.6316], ["Ga", 0.5005, 0.5016, 0.6335], ["Ga", 0.6658, 0.8325, 0.6332], ["Ga", 0.5019, 0.0031, 0.6288], ["Ga", 0.6681, 0.3332, 0.6308], ["Ga", 0.8301, 0.6666, 0.632], ["Ga", 0.8337, 0.1648, 0.6315], ["N", 0.1678, 0.668, 0.6164], ["N", 0.3338, 0.0034, 0.6165], ["N", 0.1665, 0.1682, 0.618], ["N", 0.3339, 0.5008, 0.6183], ["N", 0.5004, 0.8335, 0.6173], ["N", 0.5022, 0.3364, 0.6178], ["N", 0.6643, 0.6656, 0.6176], ["N", 0.8328, 0.9967, 0.6177], ["N", 0.6705, 0.1694, 0.6163], ["N", 0.833, 0.5016, 0.617], ["N", 0.9971, 0.8325, 0.6178], ["N", 0.0011, 0.3342, 0.6172], ["Ga", 0.1673, 0.6672, 0.5728], ["Ga", 0.3332, 0.0008, 0.5729], ["Ga", 0.1662, 0.1667, 0.5739], ["Ga", 0.3335, 0.4998, 0.574], ["Ga", 0.5005, 0.8329, 0.5734], ["Ga", 0.5002, 0.3341, 0.5736], ["Ga", 0.6661, 0.6665, 0.5738], ["Ga", 0.8332, 0.9989, 0.5739], ["Ga", 0.6679, 0.1675, 0.5728], ["Ga", 0.8331, 0.5006, 0.5731], ["Ga", 0.999, 0.8334, 0.5737], ["Ga", 0.0004, 0.3331, 0.5734], ["N", 0.0, 0.5, 0.5588], ["N", 0.1667, 0.8333, 0.5588], ["N", 0.0, 0.0, 0.5588], ["N", 0.1667, 0.3333, 0.5588], ["N", 0.3333, 0.6667, 0.5588], ["N", 0.3333, 0.1667, 0.5588], ["N", 0.5, 0.5, 0.5588], ["N", 0.6667, 0.8333, 0.5588], ["N", 0.5, 0.0, 0.5588], ["N", 0.6667, 0.3333, 0.5588], ["N", 0.8333, 0.6667, 0.5588], ["N", 0.8333, 0.1667, 0.5588], ["Ga", 0.0, 0.5, 0.5148], ["Ga", 0.1667, 0.8333, 0.5148], ["Ga", 0.0, 0.0, 0.5148], ["Ga", 0.1667, 0.3333, 0.5148], ["Ga", 0.3333, 0.6667, 0.5148], ["Ga", 0.3333, 0.1667, 0.5148], ["Ga", 0.5, 0.5, 0.5148], ["Ga", 0.6667, 0.8333, 0.5148], ["Ga", 0.5, 0.0, 0.5148], ["Ga", 0.6667, 0.3333, 0.5148], ["Ga", 0.8333, 0.6667, 0.5148], ["Ga", 0.8333, 0.1667, 0.5148], ["N", 0.1667, 0.6667, 0.5004], ["N", 0.3333, 1.0, 0.5004], ["N", 0.1667, 0.1667, 0.5004], ["N", 0.3333, 0.5, 0.5004], ["N", 0.5, 0.8333, 0.5004], ["N", 0.5, 0.3333, 0.5004], ["N", 0.6667, 0.6667, 0.5004], ["N", 0.8333, 1.0, 0.5004], ["N", 0.6667, 0.1667, 0.5004], ["N", 0.8333, 0.5, 0.5004], ["N", 0.0, 0.8333, 0.5004], ["N", 1.0, 0.3333, 0.5004], ["Ga", 0.1667, 0.6667, 0.4563], ["Ga", 0.3333, 1.0, 0.4563], ["Ga", 0.1667, 0.1667, 0.4563], ["Ga", 0.3333, 0.5, 0.4563], ["Ga", 0.5, 0.8333, 0.4563], ["Ga", 0.5, 0.3333, 0.4563], ["Ga", 0.6667, 0.6667, 0.4563], ["Ga", 0.8333, 1.0, 0.4563], ["Ga", 0.6667, 0.1667, 0.4563], ["Ga", 0.8333, 0.5, 0.4563], ["Ga", 0.0, 0.8333, 0.4563], ["Ga", 1.0, 0.3333, 0.4563], ["N", 0.0, 0.5, 0.4419], ["N", 0.1667, 0.8333, 0.4419], ["N", 0.0, 0.0, 0.4419], ["N", 0.1667, 0.3333, 0.4419], ["N", 0.3333, 0.6667, 0.4419], ["N", 0.3333, 0.1667, 0.4419], ["N", 0.5, 0.5, 0.4419], ["N", 0.6667, 0.8333, 0.4419], ["N", 0.5, 0.0, 0.4419], ["N", 0.6667, 0.3333, 0.4419], ["N", 0.8333, 0.6667, 0.4419], ["N", 0.8333, 0.1667, 0.4419], ["Ga", 0.0, 0.5, 0.3978], ["Ga", 0.1667, 0.8333, 0.3978], ["Ga", 0.0, 0.0, 0.3978], ["Ga", 0.1667, 0.3333, 0.3978], ["Ga", 0.3333, 0.6667, 0.3978], ["Ga", 0.3333, 0.1667, 0.3978], ["Ga", 0.5, 0.5, 0.3978], ["Ga", 0.6667, 0.8333, 0.3978], ["Ga", 0.5, 0.0, 0.3978], ["Ga", 0.6667, 0.3333, 0.3978], ["Ga", 0.8333, 0.6667, 0.3978], ["Ga", 0.8333, 0.1667, 0.3978], ["N", 0.1667, 0.6667, 0.3834], ["N", 0.3333, 1.0, 0.3834], ["N", 0.1667, 0.1667, 0.3834], ["N", 0.3333, 0.5, 0.3834], ["N", 0.5, 0.8333, 0.3834], ["N", 0.5, 0.3333, 0.3834], ["N", 0.6667, 0.6667, 0.3834], ["N", 0.8333, 1.0, 0.3834], ["N", 0.6667, 0.1667, 0.3834], ["N", 0.8333, 0.5, 0.3834], ["N", 0.0, 0.8333, 0.3834], ["N", 1.0, 0.3333, 0.3834], ["H", 0.3333, 1.0, 0.3604], ["H", 0.1667, 0.1667, 0.3604], ["H", 0.3333, 0.5, 0.3604], ["H", 0.5, 0.8333, 0.3604], ["H", 0.6667, 0.6667, 0.3604], ["H", 0.6667, 0.1667, 0.3604], ["H", 0.8333, 0.5, 0.3604], ["H", 0.0, 0.8333, 0.3604], ["H", 1.0, 0.3333, 0.3604], ["Ga", 0.001, 0.5024, 0.9993], ["Ga", 0.1703, 0.8334, 0.0031], ["Ga", 0.9976, 0.9959, 0.0001], ["Ga", 0.1637, 0.3312, 0.9978], ["Ga", 0.3332, 0.6658, 0.0014], ["Ga", 0.333, 0.1652, 0.9995], ["Ga", 0.4976, 0.4956, 0.9981], ["Ga", 0.6633, 0.8309, 0.0008], ["Ga", 0.5026, 0.0027, 0.0002], ["Ga", 0.6708, 0.3353, 0.9998], ["Ga", 0.8325, 0.667, 0.0008], ["Ga", 0.8336, 0.1654, 0.0011], ["N", 0.1667, 0.6644, 0.0154], ["N", 0.3384, 0.0038, 0.0153], ["N", 0.1641, 0.1657, 0.0136], ["N", 0.3309, 0.4959, 0.0136], ["N", 0.4993, 0.8342, 0.0148], ["N", 0.5014, 0.3315, 0.0137], ["N", 0.6629, 0.6634, 0.014], ["N", 0.8321, 0.9973, 0.0143], ["N", 0.6692, 0.168, 0.0148], ["N", 0.8356, 0.5023, 0.0145], ["N", 0.9998, 0.8327, 0.015], ["N", 0.0004, 0.3344, 0.0136], ["Ga", 0.1664, 0.6658, 0.0589], ["Ga", 0.3349, 0.0015, 0.0588], ["Ga", 0.1664, 0.167, 0.0578], ["Ga", 0.3329, 0.4987, 0.0578], ["Ga", 0.4999, 0.8338, 0.0586], ["Ga", 0.5003, 0.3331, 0.0578], ["Ga", 0.6656, 0.6656, 0.0581], ["Ga", 0.8333, 0.9996, 0.0585], ["Ga", 0.6668, 0.167, 0.0585], ["Ga", 0.8339, 0.5002, 0.0583], ["Ga", 0.9995, 0.8333, 0.0587], ["Ga", 0.0008, 0.3341, 0.0579], ["N", 0.0, 0.5, 0.0729], ["N", 0.1667, 0.8333, 0.0729], ["N", 0.0, 0.0, 0.0729], ["N", 0.1667, 0.3333, 0.0729], ["N", 0.3333, 0.6667, 0.0729], ["N", 0.3333, 0.1667, 0.0729], ["N", 0.5, 0.5, 0.0729], ["N", 0.6667, 0.8333, 0.0729], ["N", 0.5, 0.0, 0.0729], ["N", 0.6667, 0.3333, 0.0729], ["N", 0.8333, 0.6667, 0.0729], ["N", 0.8333, 0.1667, 0.0729], ["Ga", 0.0, 0.5, 0.117], ["Ga", 0.1667, 0.8333, 0.117], ["Ga", 0.0, 0.0, 0.117], ["Ga", 0.1667, 0.3333, 0.117], ["Ga", 0.3333, 0.6667, 0.117], ["Ga", 0.3333, 0.1667, 0.117], ["Ga", 0.5, 0.5, 0.117], ["Ga", 0.6667, 0.8333, 0.117], ["Ga", 0.5, 0.0, 0.117], ["Ga", 0.6667, 0.3333, 0.117], ["Ga", 0.8333, 0.6667, 0.117], ["Ga", 0.8333, 0.1667, 0.117], ["N", 0.1667, 0.6667, 0.1314], ["N", 0.3333, 1.0, 0.1314], ["N", 0.1667, 0.1667, 0.1314], ["N", 0.3333, 0.5, 0.1314], ["N", 0.5, 0.8333, 0.1314], ["N", 0.5, 0.3333, 0.1314], ["N", 0.6667, 0.6667, 0.1314], ["N", 0.8333, 1.0, 0.1314], ["N", 0.6667, 0.1667, 0.1314], ["N", 0.8333, 0.5, 0.1314], ["N", 0.0, 0.8333, 0.1314], ["N", 1.0, 0.3333, 0.1314], ["Ga", 0.1667, 0.6667, 0.1754], ["Ga", 0.3333, 1.0, 0.1754], ["Ga", 0.1667, 0.1667, 0.1754], ["Ga", 0.3333, 0.5, 0.1754], ["Ga", 0.5, 0.8333, 0.1754], ["Ga", 0.5, 0.3333, 0.1754], ["Ga", 0.6667, 0.6667, 0.1754], ["Ga", 0.8333, 1.0, 0.1754], ["Ga", 0.6667, 0.1667, 0.1754], ["Ga", 0.8333, 0.5, 0.1754], ["Ga", 0.0, 0.8333, 0.1754], ["Ga", 1.0, 0.3333, 0.1754], ["N", 0.0, 0.5, 0.1898], ["N", 0.1667, 0.8333, 0.1898], ["N", 0.0, 0.0, 0.1898], ["N", 0.1667, 0.3333, 0.1898], ["N", 0.3333, 0.6667, 0.1898], ["N", 0.3333, 0.1667, 0.1898], ["N", 0.5, 0.5, 0.1898], ["N", 0.6667, 0.8333, 0.1898], ["N", 0.5, 0.0, 0.1898], ["N", 0.6667, 0.3333, 0.1898], ["N", 0.8333, 0.6667, 0.1898], ["N", 0.8333, 0.1667, 0.1898], ["Ga", 0.0, 0.5, 0.2339], ["Ga", 0.1667, 0.8333, 0.2339], ["Ga", 0.0, 0.0, 0.2339], ["Ga", 0.1667, 0.3333, 0.2339], ["Ga", 0.3333, 0.6667, 0.2339], ["Ga", 0.3333, 0.1667, 0.2339], ["Ga", 0.5, 0.5, 0.2339], ["Ga", 0.6667, 0.8333, 0.2339], ["Ga", 0.5, 0.0, 0.2339], ["Ga", 0.6667, 0.3333, 0.2339], ["Ga", 0.8333, 0.6667, 0.2339], ["Ga", 0.8333, 0.1667, 0.2339], ["N", 0.1667, 0.6667, 0.2483], ["N", 0.3333, 1.0, 0.2483], ["N", 0.1667, 0.1667, 0.2483], ["N", 0.3333, 0.5, 0.2483], ["N", 0.5, 0.8333, 0.2483], ["N", 0.5, 0.3333, 0.2483], ["N", 0.6667, 0.6667, 0.2483], ["N", 0.8333, 1.0, 0.2483], ["N", 0.6667, 0.1667, 0.2483], ["N", 0.8333, 0.5, 0.2483], ["N", 0.0, 0.8333, 0.2483], ["N", 1.0, 0.3333, 0.2483], ["H", 0.3333, 1.0, 0.2713], ["H", 0.1667, 0.1667, 0.2713], ["H", 0.3333, 0.5, 0.2713], ["H", 0.5, 0.8333, 0.2713], ["H", 0.6667, 0.6667, 0.2713], ["H", 0.6667, 0.1667, 0.2713], ["H", 0.8333, 0.5, 0.2713], ["H", 0.0, 0.8333, 0.2713], ["H", 1.0, 0.3333, 0.2713], ["O", 0.8542, 0.1567, 0.6717], ["O", 0.7307, 0.3265, 0.7314], ["O", 0.6744, 0.5766, 0.7938], ["O", 0.0006, 0.5143, 0.6712], ["O", 0.296, 0.4638, 0.9066], ["O", 0.8801, 0.2125, 0.9011], ["Zr", 0.8353, 0.4969, 0.6979], ["Zr", 0.4875, 0.8305, 0.9322], ["O", 0.1751, 0.8849, 0.8546], ["Zr", 0.993, 0.1706, 0.7], ["O", 0.0026, 0.5639, 0.7307], ["O", 0.1503, 0.1401, 0.9114], ["Zr", 0.7402, 0.0138, 0.8706], ["O", 0.371, 0.9946, 0.7157], ["O", 0.3372, 0.6721, 0.9599], ["O", 0.6192, 0.0331, 0.7235], ["O", 0.6061, 0.8431, 0.8454], ["Zr", 0.8814, 0.5554, 0.9292], ["O", 0.2753, 0.6617, 0.7839], ["Zr", 0.8561, 0.5886, 0.8092], ["O", 0.909, 0.0643, 0.8457], ["O", 0.2996, 0.9713, 0.9041], ["O", 0.5096, 0.5175, 0.7365], ["Sc", 0.637, 0.4371, 0.8766], ["O", 0.4455, 0.2869, 0.8959], ["Zr", 0.9639, 0.9332, 0.7542], ["O", 0.6464, 0.8185, 0.959], ["O", 0.8241, 0.666, 0.9591], ["O", 0.1733, 0.8498, 0.6709], ["O", 0.0185, 0.3571, 0.8377], ["Zr", 0.6796, 0.9453, 0.7558], ["O", 0.4732, 0.4633, 0.9576], ["O", 0.7569, 0.5723, 0.7285], ["O", 0.1723, 0.1632, 0.7206], ["O", 0.6032, 0.0119, 0.9041], ["O", 0.2655, 0.1439, 0.8353], ["O", 0.4564, 0.0136, 0.8388], ["O", 0.7698, 0.8122, 0.738], ["O", 0.8393, 0.1577, 0.9588], ["Zr", 0.702, 0.1852, 0.9334], ["Zr", 0.8974, 0.3667, 0.8692], ["Zr", 0.9167, 0.3718, 0.7613], ["O", 0.984, 0.7806, 0.783], ["O", 0.0367, 0.5362, 0.8975], ["O", 0.3591, 0.4633, 0.7909], ["Zr", 0.2005, 0.4857, 0.8157], ["O", 0.8383, 0.9518, 0.9054], ["Sc", 0.187, 0.5344, 0.9312], ["O", 0.0924, 0.8748, 0.7336], ["O", 0.2867, 0.4138, 0.8454], ["O", 0.5436, 0.7615, 0.7878], ["O", 0.1684, 0.3444, 0.6754], ["O", 0.9916, 0.3396, 0.7211], ["Zr", 0.5637, 0.1691, 0.7042], ["Zr", 0.3682, 0.0981, 0.8663], ["O", 0.0228, 0.7637, 0.9141], ["O", 0.6813, 0.3306, 0.6729], ["Zr", 0.1061, 0.9306, 0.818], ["Zr", 0.9472, 0.1497, 0.8054], ["O", 0.1468, 0.3226, 0.9546], ["Zr", 0.3969, 0.6067, 0.7564], ["O", 0.536, 0.0135, 0.9586], ["O", 0.5674, 0.729, 0.9055], ["O", 0.8018, 0.6412, 0.6739], ["O", 0.2426, 0.8752, 0.7963], ["O", 0.0714, 0.0649, 0.7907], ["O", 0.5562, 0.5462, 0.8495], ["Sc", 0.4074, 0.6001, 0.8737], ["O", 0.5173, 0.0156, 0.6698], ["Zr", 0.1355, 0.7351, 0.7611], ["O", 0.2685, 0.4681, 0.7254], ["Zr", 0.6121, 0.413, 0.7562], ["O", 0.5451, 0.9986, 0.7856], ["O", 0.4765, 0.2781, 0.7245], ["O", 0.7367, 0.5974, 0.9052], ["O", 0.7513, 0.3609, 0.9029], ["O", 0.8071, 0.9329, 0.7915], ["O", 0.7365, 0.1823, 0.8472], ["Zr", 0.6595, 0.6733, 0.7037], ["O", 0.1908, 0.8545, 0.9632], ["O", 0.3052, 0.6678, 0.843], ["O", 0.0128, 0.52, 0.9573], ["O", 0.4866, 0.2685, 0.7889], ["O", 0.7537, 0.3878, 0.788], ["Zr", 0.1609, 0.9667, 0.9349], ["O", 0.0236, 0.0151, 0.6751], ["Zr", 0.3387, 0.325, 0.9293], ["Zr", 0.4166, 0.3607, 0.8226], ["O", 0.8966, 0.0712, 0.7404], ["O", 0.2667, 0.7145, 0.7284], ["O", 0.647, 0.8039, 0.6741], ["O", 0.3171, 0.7174, 0.9044], ["O", 0.7959, 0.1774, 0.784], ["Zr", 0.1488, 0.5309, 0.7021], ["O", 0.3198, 0.6758, 0.6734], ["O", 0.9843, 0.9815, 0.9573], ["O", 0.3056, 0.1551, 0.9582], ["O", 0.3446, 0.1833, 0.6737], ["O", 0.5283, 0.7694, 0.7283], ["Zr", 0.4097, 0.8387, 0.8125], ["O", 0.5433, 0.281, 0.8443], ["O", 0.7078, 0.3399, 0.959], ["O", 0.4939, 0.4973, 0.676], ["O", 0.8301, 0.4935, 0.8495], ["Sc", 0.1699, 0.7599, 0.8876], ["Zr", 0.3493, 0.3488, 0.7054], ["Zr", 0.7466, 0.7629, 0.9272], ["O", 0.8781, 0.7732, 0.8316], ["Zr", 0.1974, 0.0012, 0.6972], ["O", 0.0127, 0.5617, 0.7893], ["Zr", 0.6902, 0.7521, 0.8178], ["Zr", 0.4358, 0.8544, 0.7007], ["O", 0.0682, 0.3424, 0.7823], ["Zr", 0.6138, 0.1841, 0.8098], ["Zr", 0.983, 0.1351, 0.9291]]}, "definitions": "The barrier for holes is the channel's valence edge less the insulator's, and that for electrons is the insulator's conduction edge less the channel's. By our own rule, the glass's valence edge passes over one filled level for every 20 anions, which in oxides usually puts it 0.2 to 0.7 eV under the highest, and with nitrogen can put it further. Its conduction edge passes over up to as many empty levels that are spread over fewer than ten atoms.", "run_times": ["r²SCAN and HSE06 on the channel's crystal (4 atoms): 11 s on 16 vCPUs (Intel Xeon).", "melt, quench and vibrations of the glass with PET-MAD, 6 runs (103 atoms): 1,187 to 2,094 s each on 4 vCPUs (AMD EPYC, Intel Xeon).", "r²SCAN relaxation of the glass in the DFT code, 6 runs (103 atoms): 127 to 1,680 s each on 16 vCPUs (AMD EPYC, Intel Xeon).", "levels of the glass in the DFT code, once with HSE06 and twice with dielectric-dependent PBE0, 6 runs (103 atoms): 206 to 635 s each on 16 vCPUs (AMD EPYC, Intel Xeon).", "melt and quench of the insulator on the channel with PET-MAD, 10 runs (283 atoms): 643 to 2,051 s each on 16 vCPUs (AMD EPYC, Intel Xeon).", "r²SCAN relaxation of the stack in the DFT code, 10 runs (373 atoms): 354 to 1,559 s each on 16 vCPUs (AMD EPYC, Intel Xeon)."]}